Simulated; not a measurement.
{"formula": "LuGaO3", "space_group": "P6_3cm", "property": "second-order optical susceptibility", "method": {"name": "r²SCAN perturbation theory to third order, for the electrons at low frequency with the ions held", "program": "The DFT code, with our own scripts for the figures over directions", "known_error": "In our tests on 17 crystals with gaps over 1.5 eV in r²SCAN, a main entry was typically 15% from the one measured with infrared light and at worst 3 times it, in NaNO₂, and small entries were far rougher."}, "notes": ["The response has local fields but no excitons, and keeps r²SCAN's own gap, which is about 3.4 eV on its k-mesh, though a mesh can miss the band edges.", "d is half of χ⁽²⁾, in Voigt's notation with x along a and z along c. Symmetry, and Kleinman's at low frequency, gives the entries that aren't listed, and all change sign in the inverted crystal.", "A powder's d is Kurtz and Perry's root mean square over orientations, which ignores phase matching. The largest d is a size, without its sign.", "The remaining notes are on the crystal's structure and ground state.", "The gap in r²SCAN is typically 20 to 30% too narrow, by our tests."], "values": {"powder_d_pm_per_V": 0.5, "largest_d_with_pump_and_harmonic_polarised_alike_pm_per_V": 0.88, "light_polarised_for_that_d": "along c", "d_pm_per_V": {"d33": 0.88, "d31": -0.46}, "refractive_indices_for_light_polarised": {"across c": 1.99, "along c": 1.996}, "miller_ratio_pm_per_V": 0.019}, "structure": {"cell": {"a": 5.933, "c": 11.615}, "sites": [["Lu", "2a", 0, 0, 0], ["Lu", "4b", "1/3", "2/3", 0.0426], ["Ga", "6c", 0.3342, 0, 0.2751], ["O", "2a", 0, 0, 0.2988], ["O", "4b", "1/3", "2/3", 0.2552], ["O", "6c", 0.3048, 0, 0.112], ["O", "6c", 0.3615, 0, 0.4369]], "relaxed_in": "r²SCAN", "starting_structure": "a calculated one from the Materials Project"}, "ground_state": {"method": "r²SCAN", "program": "dft", "energy_above_hull_meV_per_atom": 12, "magnetic_order": "none"}, "notes_on_the_results": {"notes": ["Miller's ratio is the powder's d over the cube of the mean linear susceptibility. The run bounds its own numerical error at 0.01 pm/V in an entry of d."]}, "run_times": {"this_property": ["r²SCAN DFPT Raman tensors and χ⁽²⁾ with their ground state (30 atoms, 18 k-points, 32-point k-mesh for the density and further k-points of its own for the field's response): 2.7 min on 16 vCPUs (AMD EPYC)."]}}